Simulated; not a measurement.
{"formula": "YRh3O6", "space_group": "Cmmm", "property": "lattice thermal conductivity", "of": {"temperature_K": 300}, "method": {"name": "harmonic phonons by finite displacements in r²SCAN", "program": "Our DFT code for the forces and phonopy 4.13 for the interpolation, with our own scripts for the force constants and sums", "known_error": "In our tests of r²SCAN, 11 of 136 crystals with a measured structure had an imaginary mode, and in 7 crystals whose lowest mode was at 20i to 73i cm⁻¹, VASP's lay within 9 cm⁻¹ of it."}, "notes": ["The electrons are smeared by 0.15 eV, which weakens any anomaly that comes from the Fermi surface.", "The modes are counted in a larger cell than the crystal's primitive one, and each wave holds several of the crystal's own. So Γ, the zone's boundary and a wave that doubles the cell are here the larger cell's, and no frequency counts as the crystal's value at one of those.", "The k-points can move a metal's low modes far: in our tests a denser mesh raised one by half in one metal, and made a large imaginary one real in another.", "The spectrum is that of this magnetic state, and weak moments that the real metal lacks could hide an instability.", "Wavevectors q are in the reciprocal axes of the conventional cell.", "The remaining notes are on the crystal's structure and ground state.", "Without a U, r²SCAN can turn an insulating oxide or halide with moments into a metal.", "r²SCAN can give a metal moments that are too large, or that the real one lacks, and can choose the wrong order."], "caution": "Some of these results are doubtful; see the notes after them.", "values": {"conductivity_W_per_m_K": null}, "structure": {"cell": {"a": 7.114, "b": 10.032, "c": 3.256}, "sites": [["Y", "2a", 0, 0, 0], ["Rh", "2b", 0.5, 0, 0], ["Rh", "4f", 0.25, 0.25, 0.5], ["O", "4j", 0, 0.1547, 0.5], ["O", "8p", 0.2021, 0.3685, 0]], "relaxed_in": "r²SCAN", "starting_structure": "a calculated one from the Alexandria database"}, "ground_state": {"method": "r²SCAN", "program": "our DFT code", "energy_above_hull_meV_per_atom": 40, "magnetic_order": "antiferromagnetic"}, "notes_on_the_results": {"notes": ["No conductivity was calculated, since the Boltzmann equation needs every phonon to be real.", "The imaginary modes weren't calculated again with more k-points, although too few can make one where the bands are steep.", "There are imaginary modes at 2 of the 6 wavevectors that were calculated. The lowest calculated mode is 37i cm⁻¹ at the zone-boundary point q = (0, 1, 0). It has 94% of its kinetic energy on Y, and moves the atoms mostly along a. Y moves furthest. So in r²SCAN the crystal would distort at 0 K, but that functional can invent such a mode in a magnetic metal. In our test it gave a stable ferromagnet (hcp Co) a mode of about 250i cm⁻¹ in two codes, where PBEsol has a real one at 266 cm⁻¹.", "The remaining notes are on the crystal's structure and ground state.", "A non-collinear magnetic order, of which none was calculated, is likely to be lower.", "In its magnetic order, a distortion shifts atoms by up to 0.03 Å, which is averaged out in the structure that is given.", "The ground state leaves out spin–orbit coupling, which is strong on Rh, and can change or remove the moments, and with them the order and any gap."]}, "run_times": {"this_property": ["Our DFT code, r²SCAN single point, 85 runs (spin-polarised): from 55 s (40 atoms, 108 k-points) to 5.8 min (80 atoms, 54 k-points) on 16 vCPUs, summing to 5.5 h.", "phonopy, phonon spectrum and thermal properties from given force constants (20 atoms): 2 s on 4 vCPUs (AMD EPYC).", "phonopy, phonon density of states from given force constants (20 atoms): 2 s on 4 vCPUs (AMD EPYC).", "Together these used 87 vCPU-hours."]}}